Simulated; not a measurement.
{"formula": "Ni3Mn2V(PO4)6", "space_group": "R3", "property": "magnetic ground state among collinear orders", "method": {"name": "r²SCAN+U (U = 2.4 eV on Ni, 1.7 eV on Mn and 1 eV on V)", "program": "dft", "known_error": "On oxides and halides with a U in our tests, it told rightly whether a magnet has a net moment or is an antiferromagnet in 158 of 184, missed measured ordered moments by 0.3 μB on average, and gave an order to 10 of 11 that really have none. Its competing phases and elements may have used any of our builds. Put on one zero, their energies agreed within 0.13 meV per atom in nine of ten, but about one magnetic run in fifty ended in another state."}, "notes": ["The moments are spins alone, and a site's is that within a sphere whose radius is about 0.4 of its atom's shortest bond.", "A label such as Ni1 counts that element's sites, in the structure's order.", "The polarisation is averaged over about 0.1 eV."], "caution": "Some of these results are doubtful; see the notes after them.", "structure": {"cell": {"a": 8.511, "c": 20.418}, "sites": [["Ni", "3a", 0, 0, 0], ["Ni", "3a", 0, 0, 0.2153], ["Ni", "3a", 0, 0, 0.5003], ["Mn", "3a", 0, 0, 0.359], ["Mn", "3a", 0, 0, 0.8578], ["V", "3a", 0, 0, 0.7114], ["P", "9b", -0.0006, 0.706, 0.1057], ["P", "9b", 0.0393, 0.3708, 0.2736], ["O", "9b", -0.0055, 0.7964, 0.0432], ["O", "9b", 0.0168, 0.1881, 0.667], ["O", "9b", 0.0034, 0.8323, 0.776], ["O", "9b", 0.0298, 0.1896, 0.2893], ["O", "9b", 0.1333, 0.6747, 0.8353], ["O", "9b", 0.1402, 0.46, 0.2123], ["O", "9b", 0.1703, 0.6836, 0.0983], ["O", "9b", 0.1644, 0.4844, 0.6004]], "relaxed_in": "r²SCAN+U (U = 2.4 eV on Ni, 1.7 eV on Mn and 1 eV on V)", "starting_structure": "a calculated one from the Materials Project"}, "values": {"magnetic_order": "ferromagnetic", "kind_of_order_is_decided_in_this_method": false, "net_moment_μB_per_formula_unit": 13.0, "magnetisation_T": 0.35, "site_moments_μB": {"Ni1": 1.46, "Ni2": 1.69, "Ni3": 1.52, "Mn1": 3.76, "Mn2": 4.16, "V": 0.07, "O1": -0.06, "O5": -0.04, "O6": -0.04, "O7": -0.08}, "spin_polarisation_at_fermi_level_percent": 100, "whole_band_gap_of_the_insulating_spin_eV": 1.64, "list_of_orders": [{"order": "parallel spins", "energy_meV_per_magnetic_atom": 0}, {"order": "spins opposed in none of the Mn1–Ni3 pairs at 2.88 Å, none of the Mn2–Ni1 pairs at 2.90 Å, all of the Mn1–Ni2 pairs at 2.93 Å and all of the Ni1–Ni2 pairs at 4.40 Å", "energy_meV_per_magnetic_atom": 5.6}, {"order": "spins opposed in none of the Mn1–Ni3 pairs at 2.88 Å, none of the Mn2–Ni1 pairs at 2.90 Å, none of the Mn1–Ni2 pairs at 2.93 Å and all of the Ni1–Ni2 pairs at 4.40 Å", "energy_meV_per_magnetic_atom": 17.8}, {"order": "spins opposed in all of the Mn1–Ni3 pairs at 2.88 Å, none of the Mn2–Ni1 pairs at 2.90 Å, none of the Mn1–Ni2 pairs at 2.93 Å and none of the Ni1–Ni2 pairs at 4.40 Å", "energy_meV_per_magnetic_atom": 46}, {"order": "Mn opposed to Ni (spins opposed in all of the Mn1–Ni3 pairs at 2.88 Å, all of the Mn2–Ni1 pairs at 2.90 Å, all of the Mn1–Ni2 pairs at 2.93 Å and none of the Ni1–Ni2 pairs at 4.40 Å)", "energy_meV_per_magnetic_atom": 78}]}, "ground_state": {"method": "r²SCAN+U", "program": "dft", "energy_above_hull_meV_per_atom": 123}, "notes_on_the_results": {"notes": ["By their coarse meshes of k-points, the list's energies can be several meV off.", "This is the lowest state found from 16 collinear starts. The list's distances and energies, per Ni or Mn atom, are from rougher runs with fewer k-points, on the structure relaxed from parallel spins. The list leaves out further states, from +28 up.", "The Mn ions lie on a symmetry axis and, by a rough count from the net moment, may have their d level partly filled, and no run started from a Jahn–Teller distortion that alternates from ion to ion. So r²SCAN+U could have missed a gap that needs such a distortion, or an order of the orbitals or charges.", "The electrons with a U may settle in several states, and this is the lowest that a search found in this cell.", "It is a half-metal, with its gap in the minority spin.", "The crystal comes out as a metal with its U, which suits insulators: a U favours moments, and an order of charges or orbitals that would open a gap can be missed."]}}